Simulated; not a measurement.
{"formula": "Y5PtS4", "space_group": "I4/mmm", "property": "electric field gradients and quadrupole couplings", "method": {"name": "r²SCAN", "program": "dft", "known_error": "In our tests on 74 crystals, 83 quadrupole couplings of various elements lay typically 10% from the measured ones, and within 25% four times in five, though small ones can be far off."}, "notes": ["The gradients are for atoms at rest. Vzz is the tensor's principal value of largest size. A coupling is the size of eQVzz/h, for the isotope's tabulated quadrupole moment Q (Stone, IAEA, INDC(NDS)-0833, 2021). A site's number counts its element's sites in the structure's order.", "Spin–orbit coupling is left out, which can move the gradients at and beside Pt. In our tests it moved some heavy elements' by next to nothing, and Bi's in Bi₂Se₃ by over half."], "caution": "Some of these results are doubtful; see the notes after them.", "values": {"sites": {"Y1": {"Vzz_1e21_V_per_m2": 6.75, "asymmetry": 0.0}, "Y2": {"Vzz_1e21_V_per_m2": -1.3, "asymmetry": 0.0}, "Y3": {"Vzz_1e21_V_per_m2": -2.99, "asymmetry": 0.0}, "Pt": {"Vzz_1e21_V_per_m2": null}, "S1": {"Vzz_1e21_V_per_m2": -0.48, "asymmetry": 0.0, "Vzz_axis": "along c (towards a neighbouring Y)", "isotope": "33S", "quadrupole_coupling_size_MHz": 0.807, "highest_NQR_line_MHz": 0.404}, "S2": {"Vzz_1e21_V_per_m2": 0.05, "asymmetry": 0.0, "Vzz_axis": "along c (towards a neighbouring Y)", "isotope": "33S", "quadrupole_coupling_size_MHz": 0.088, "highest_NQR_line_MHz": 0.044}}}, "structure": {"cell": {"a": 3.933, "c": 28.367}, "sites": [["Y", "2a", 0, 0, 0], ["Y", "4e", 0, 0, 0.2026], ["Y", "4e", 0, 0, 0.399], ["Pt", "2b", 0, 0, 0.5], ["S", "4e", 0, 0, 0.105], ["S", "4e", 0, 0, 0.3009]], "relaxed_in": "r²SCAN", "starting_structure": "a calculated one from the Alexandria database"}, "ground_state": {"method": "r²SCAN", "program": "dft", "energy_above_hull_meV_per_atom": 38, "magnetic_order": "none"}, "notes_on_the_results": {"notes": ["In 10²¹ V/m², Vzz comes out as −28.6 (asymmetry 0.00) at Pt. That isn't given as a value, since it's what is left of large parts that cancel, on which our codes have disagreed.", "At S2, a coarser mesh of k-points changes the gradient by 21%.", "By Löwdin's projections, S1's p orbital along the axis of Vzz holds 1.59 electrons, and the two across it 1.59 each on average; S2's p orbital along the axis of Vzz holds 1.58 electrons, and the two across it 1.58 each on average. These counts move charge from anions to cations, so they compare only between sites with like neighbours, and to about 0.03 electron. In our tests an imbalance of under 0.2 electron followed the gradient poorly.", "At Y1, Y2 and Y3, a coarser mesh of k-points may change the gradient by up to a quarter, or by 0.04 × 10²¹ V/m² where it is small."]}, "run_times": {"this_property": ["r²SCAN single point with electric field gradients, 2 runs (10 atoms): 9 s (1,024 k-points) and 13 s (2,048 k-points) on 16 vCPUs (AMD EPYC).", "r²SCAN single point (10 atoms, 400 k-points): 17 s on 4 vCPUs (AMD EPYC).", "Together these used 7.0 vCPU-minutes."]}}